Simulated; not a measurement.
{"formula": "ZrPtAl2", "space_group": "Pnma", "property": "relaxed structure and formation energy", "method": {"name": "r²SCAN", "program": "dft", "known_error": "On alloys and other crystals with few anions or none in our tests, it missed measured formation enthalpies by 0.05 eV per atom and volumes by 1.5% on average. Its competing phases and elements may have used any of our builds. Put on one zero, their energies agreed within 0.13 meV per atom in nine of ten, but about one magnetic run in fifty ended in another state."}, "notes": ["A learned potential took the relaxation's first steps, and DFT finished it. No distortion of lower symmetry was looked for, except any that an order of spins or orbitals brings, so the crystal may be unstable against one.", "The values with spin–orbit coupling rest on a further run, with no atom moved. All the others leave it out.", "The hull is built from a list of measured and predicted phases of these elements, in the same method. Most of those were relaxed by a learned potential and then loosely by DFT, which in a few left the potential's cell as it was.", "In our tests the cohesive energies of 22 transition metals missed by 0.4 eV per atom on average, and a compound carries its elements' errors in proportion.", "The states at the Fermi level are averaged over about 0.1 eV.", "A label such as Al1 counts that element's sites, in the structure's order.", "The formation energy is relative to ω-Zr (lower in r²SCAN than its usual form), fcc Pt and fcc Al."], "structure": {"cell": {"a": 6.495, "b": 4.177, "c": 9.952}, "sites": [["Zr", "4c", 0.2436, 0.25, 0.1739], ["Pt", "4c", 0.433, 0.25, 0.9026], ["Al", "4c", 0.061, 0.25, 0.8363], ["Al", "4c", 0.2748, 0.25, 0.4633]], "relaxed_in": "r²SCAN", "before_relaxation": {"source": "a calculated one from the Alexandria database", "space_group": "Pnma", "cell": {"a": 6.545, "b": 4.19, "c": 9.996}, "sites": [["Zr", "4c", 0.2431, 0.25, 0.1755], ["Pt", "4c", 0.4315, 0.25, 0.9032], ["Al", "4c", 0.0597, 0.25, 0.8356], ["Al", "4c", 0.2755, 0.25, 0.4648]]}}, "values": {"formation_energy_eV_per_atom": -0.935, "energy_above_hull_meV_per_atom": 79, "cohesive_energy_eV_per_atom": 5.57, "band_gap_eV": 0.0, "states_at_fermi_level_per_eV_per_atom": 0.14, "unenhanced_sommerfeld_coefficient_mJ_per_K2_per_mol_of_atoms": 0.34, "density_g_per_cm3": 8.37, "volume_Å3_per_atom": 16.88, "magnetic_order": "none", "formation_energy_with_spin_orbit_eV_per_atom": -0.927, "band_gap_with_spin_orbit_eV": 0.0, "states_at_fermi_level_with_spin_orbit_per_eV_per_atom": 0.15, "dimensions_of_bonding": 3, "is_polar": false, "nearest_neighbours_Å": {"Pt–Al": 2.5, "Zr–Al": 2.88}, "neighbours": {"Zr": "9 Al (7 at 2.88 to 2.96 and 2 at 3.34 to 3.56 Å), 5 Pt (1 at 2.97, 2 at 3.06 and 2 at 3.30 Å) and 2 Zr at 3.58 Å", "Pt": "5 Al at 2.50 to 2.59 Å, 5 Zr (1 at 2.97, 2 at 3.06 and 2 at 3.30 Å) and 2 Pt at 2.98 Å [distorted cuboctahedron]", "Al1": "2 Pt at 2.50 and 2.52 Å, 3 Al (2 at 2.66 and 1 at 2.73 Å) and 4 Zr (2 at 2.88 and 2 at 2.93 Å)", "Al2": "3 Pt (2 at 2.56 and 1 at 2.59 Å), 3 Al (2 at 2.66 and 1 at 2.73 Å) and 4 Zr (1 at 2.89, 2 at 2.96 and 1 at 3.34 Å)"}, "lowest_mixture_of_other_formulas": [{"formula": "Zr6Pt7Al16", "space_group": "Fm-3m", "share_of_atoms": 0.659, "formation_energy_eV_per_atom": -1.0, "structure_is_from": "the Materials Project"}, {"formula": "ZrPtAl", "space_group": "P-62c", "share_of_atoms": 0.204, "formation_energy_eV_per_atom": -1.139, "structure_is_from": "the Materials Project"}, {"formula": "Zr2PtAl3", "space_group": "P6_3/mmc", "share_of_atoms": 0.136, "formation_energy_eV_per_atom": -0.893, "structure_is_from": "Alexandria"}], "energy_above_that_mixture_meV_per_atom": 79}, "notes_on_the_results": {"notes": ["Another structure of this formula, one from OQMD in space group Cmcm, lies 50 meV per atom below the crystal. That structure has a formation energy of −0.984 eV per atom and 17.1 Å³ per atom, and is listed with 8 atoms in its primitive cell. On its own mesh of k-points, that structure's gap is zero in r²SCAN.", "No lower state came from starting with parallel spins.", "It has no gap, as the valence and conduction bands overlap, by at least 0.51 eV.", "With spin–orbit coupling it has no gap, as the valence and conduction bands overlap by at least 0.40 eV. Without it there is none, as they overlap by at least 0.51 eV. The two overlaps come from different k-points, so a change in them needn't all be the coupling's."]}, "run_times": {"relaxation_and_ground_state": ["The learned potential PET-MAD, first guess at the structure, which DFT may not use (16 atoms): 14 s on 4 vCPUs (AMD EPYC).", "r²SCAN single point, 2 runs (16 atoms): 16 s (126 k-points, light settings) and 25 s (36 k-points, spin-polarised) on 4 vCPUs (Intel Xeon).", "r²SCAN single point, 3 runs (16 atoms): from 9 s to 14 s (both of those: 126 k-points, spin-polarised, light settings) on 16 vCPUs (Intel Xeon), summing to 37 s.", "r²SCAN relaxation (16 atoms, 144 k-points, 6 steps): 9 s on 16 vCPUs (AMD EPYC).", "r²SCAN single point with band energies, 3 runs (16 atoms, 168 k-points): from 9 s (bands at 29 k-points) to 36 s (bands at 491 k-points) on 16 vCPUs (Intel Xeon), summing to 59 s.", "r²SCAN single point with band energies (16 atoms, 168 k-points, bands at 10 k-points): 23 s on 4 vCPUs (Intel Xeon).", "r²SCAN single point with density of states (16 atoms, 105 k-points, 840-point k-mesh for the density of states): 7 s on 16 vCPUs (AMD EPYC).", "r²SCAN+SOC single point with density of states (16 atoms, 105 k-points, 840-point k-mesh for the density of states): 3.1 min on 16 vCPUs (Intel Xeon).", "r²SCAN+SOC single point with band energies (16 atoms, 105 k-points, bands at 16 k-points): 31 s on 16 vCPUs (Intel Xeon).", "Together these used 92 vCPU-minutes."]}}